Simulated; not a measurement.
{"formula": "Mg5IrAg", "space_group": "P4/mmm", "property": "orbital make-up of the electronic states", "method": {"name": "r²SCAN, with Löwdin's projections of the states", "program": "our DFT code", "known_error": "In our tests on 61 crystals, our DFT code and VASP agreed within 0.05 eV on a centre and 1 point on a share nine times in ten, but another choice of orbitals often changes a share by 10 to 60% of itself, and typically moves a centre by 0.1 eV, or by 0.3 for an early metal's d and 0.7 for a metal's p."}, "notes": ["Our DFT code projects the states on free atoms' orbitals, made orthogonal by Löwdin's method, and our own script averages over energy, so counts and shares are approximate.", "A shell's centre is the mean energy of the middle 80% of its filled states, over all its element's atoms, and its marks are the means around their 10% and 90% points. Its count includes its share of the bonds, so a formally empty shell has one too.", "Energies are from the Fermi level, and states are counted down to −12 eV. A shell may have gaps between its marks, so its centre is a mean and needn't be a level. Weight in a distant band can pull a mark far out, and the centre too.", "Densities of states are of both spins, and are converged to about 5%, except beside narrow peaks and in dips. Those at the Fermi level are averaged over about 0.1 eV, so beside a steep edge they take in its tail.", "These states are calculated without spin–orbit coupling, which would split Ir 5d."], "caution": "Some of these results are doubtful; see the notes after them.", "structure": {"cell": {"a": 4.601, "c": 6.467}, "sites": [["Mg", "1a", 0, 0, 0], ["Mg", "4i", 0, 0.5, 0.2851], ["Ir", "1b", 0, 0, 0.5], ["Ag", "1c", 0.5, 0.5, 0]], "relaxed_in": "r²SCAN", "starting_structure": "a calculated one from the Alexandria database"}, "values": {"filled_shells": {"Ir 5d": {"electrons_per_atom": 8.9, "centre_eV": -2.26, "lower_mark_eV": -3.1, "upper_mark_eV": -1.4}, "Ag 4d": {"electrons_per_atom": 9.9, "centre_eV": -5.35, "lower_mark_eV": -5.6, "upper_mark_eV": -4.9}}, "states_at_the_fermi_level_per_eV_per_atom": 0.34, "mean_states_per_eV_per_atom_in_ranges_from_the_fermi_level": {"−1.5 to 0 eV": 0.35, "−0.3 to 0 eV": 0.38, "0 to 0.3 eV": 0.32, "0 to 1.5 eV": 0.36}, "shares_at_the_fermi_level_percent": {"Ir 5d": 15, "Ag 4d": 1, "the rest": 84}, "states_at_the_fermi_level_per_eV_per_atom_of_its_element": {"Ir 5d": 0.36, "Ag 4d": 0.022}}, "ground_state": {"method": "r²SCAN", "program": "our DFT code", "energy_above_hull_meV_per_atom": 63, "magnetic_order": "none"}, "notes_on_the_results": {"notes": ["Within 1.5 eV of the Fermi level the density of states, per eV and atom and averaged over about 0.1 eV, is highest (0.41) at −0.25 eV. Within 1.5 eV of the Fermi level it is lowest (0.29) at −0.60 eV.", "The rest of the states lies in shells that aren't named, such as most elements' outer s, or in no orbital, as between the atoms. At the Fermi level it is so large that the named shells are a poor description. Most metals' empty p shells aren't projected on, so their neighbours' counts and shares take in part of that weight."]}, "run_times": {"this_property": ["Our DFT code, r²SCAN single point with density of states (7 atoms, 384 k-points, 1,960-point k-mesh for the density of states): 32 s on 4 vCPUs (AMD EPYC)."]}}